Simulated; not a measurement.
{"formula": "Ag2NiCr2S6", "space_group": "C2/m", "property": "altermagnetism and spin splitting", "method": {"name": "r²SCAN", "program": "dft", "known_error": "Its classing of a given order agreed with a second analysis for all 137 antiferromagnets in our tests, so it is as sure as the calculated order and structure."}, "notes": ["In the calculated order, spins are opposed in all of the Cr–Cr pairs at 3.20 Å and in none at 3.55 Å. The real crystal's pattern can be another.", "The remaining notes are on the crystal's structure and ground state.", "r²SCAN can choose the wrong magnetic order, or give one to a crystal that really has none."], "caution": "The crystal's structure or ground state is in some doubt; see the notes after the results.", "structure": {"cell": {"a": 5.995, "b": 10.191, "c": 7.076, "beta": 95.77}, "sites": [["Ag", "4g", 0, 0.1499, 0], ["Ni", "2c", 0, 0, 0.5], ["Cr", "4h", 0, 0.3432, 0.5], ["S", "4i", 0.3356, 0, 0.6894], ["S", "8j", 0.1386, 0.1619, 0.3258]], "relaxed_in": "r²SCAN", "starting_structure": "a calculated one from the Alexandria database"}, "values": {"is_altermagnet": false, "largest_spin_moment_within_a_sphere_μB": 2.61}, "ground_state": {"method": "r²SCAN", "program": "dft", "energy_above_hull_meV_per_atom": 65, "magnetic_order": "antiferromagnetic"}, "notes_on_the_results": {"notes": ["It isn't an altermagnet, since a translation takes one spin's atoms to the other's, which makes the two spins' bands the same at every k-point. None of the orders that were searched is one.", "The remaining notes are on the crystal's structure and ground state.", "Without a U, the gap in r²SCAN of a compound with moments on an open d shell can be several times too narrow."]}}